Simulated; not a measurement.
{"series": "Fluorite oxides with 4 uncompensated anion vacancies, in a cell of 32 formula units, stress-free", "what_changes": "the host", "about": "These values are gathered from the members' own records, and the series may have further members that aren't given here. A pair of members is compared in the methods that have both. The methods disagree on it if two put it in opposite orders, each by more than any stated margin, and it's otherwise too close to tell if one is within that margin. Signs are counted likewise. A percentage is null where the mean size is within the margin. Agreement between methods doesn't show that they're right.", "quantities": [{"quantity": "the monoclinic (P2₁/c) phase's energy over the polar phase's, in meV per formula unit"}, {"quantity": "the tetragonal (P4₂/nmc) phase's energy over the polar phase's, in meV per formula unit"}, {"quantity": "the polar phase's gap, in eV", "methods_and_checks": ["DFT, from structures that the learned potential PET-MAD proposed. Each semilocal functional has its own relaxations, and any other method is a single point on those of r²SCAN+rVV10. The gap counts a defect's level. The nearest checks against measurements follow. The HSE06 gap, against a film of Hf0.5Zr0.5O2: 6% too high on 1 value (mark 10%). This met our marks."], "members": [{"member": "HfO2", "r²SCAN+rVV10": 0.98, "r²SCAN": 0.95, "PBEsol": 0.83, "LDA": 0.86, "HSE06": 1.44}, {"member": "Hf0.75Zr0.25O2", "r²SCAN+rVV10": 1.04, "r²SCAN": 1.02, "PBEsol": 0.79, "LDA": 0.78, "HSE06": 1.55}, {"member": "Hf0.5Zr0.5O2", "r²SCAN+rVV10": 1.58, "r²SCAN": 1.55, "PBEsol": 1.26, "LDA": 1.25, "HSE06": 2.18}, {"member": "Hf0.25Zr0.75O2", "r²SCAN+rVV10": 1.11, "r²SCAN": 1.09, "PBEsol": 0.85, "LDA": 0.83, "HSE06": 1.61}, {"member": "ZrO2", "r²SCAN+rVV10": 1.4, "r²SCAN": 1.38, "PBEsol": 1.08, "LDA": 1.05, "HSE06": 2.0}], "agreement": {"margin": 0.03, "all methods": {"on_each_member's_sign": {"agree": 5, "disagree": 0}, "on_each_pair's_order": {"agree": 8, "disagree": 1, "too_close_to_tell": 1}}, "r²SCAN against r²SCAN+rVV10": {"on_each_member's_sign": {"agree": 5, "disagree": 0}, "on_each_pair's_order": {"agree": 10, "disagree": 0}, "mean_difference": -0.024, "mean_absolute_difference_as_percent_of_the_mean_size": 2.0, "mean_absolute_difference_in_changes_between_members_as_percent_of_their_mean_size": 1.9}, "PBEsol against r²SCAN+rVV10": {"on_each_member's_sign": {"agree": 5, "disagree": 0}, "on_each_pair's_order": {"agree": 8, "disagree": 1, "too_close_to_tell": 1}, "mean_difference": -0.26, "mean_absolute_difference_as_percent_of_the_mean_size": 21.3, "mean_absolute_difference_in_changes_between_members_as_percent_of_their_mean_size": 26.3}, "LDA against r²SCAN+rVV10": {"on_each_member's_sign": {"agree": 5, "disagree": 0}, "on_each_pair's_order": {"agree": 8, "disagree": 1, "too_close_to_tell": 1}, "mean_difference": -0.268, "mean_absolute_difference_as_percent_of_the_mean_size": 21.9, "mean_absolute_difference_in_changes_between_members_as_percent_of_their_mean_size": 34.0}, "HSE06 against r²SCAN+rVV10": {"on_each_member's_sign": {"agree": 5, "disagree": 0}, "on_each_pair's_order": {"agree": 10, "disagree": 0}, "mean_difference": 0.534, "mean_absolute_difference_as_percent_of_the_mean_size": 43.7, "mean_absolute_difference_in_changes_between_members_as_percent_of_their_mean_size": 24.4}}}, {"quantity": "the barrier to uniform reversal by the tetragonal structure, in meV per formula unit"}, {"quantity": "the barrier to uniform reversal across the cation planes, in meV per formula unit"}, {"quantity": "the barrier on the lowest free path found, in meV per formula unit"}, {"quantity": "the polarisation that reverses by the tetragonal structure, in μC/cm²", "methods_and_checks": ["DFT, from structures that the learned potential PET-MAD proposed. Each semilocal functional has its own relaxations, and any other method is a single point on those of r²SCAN+rVV10. The nearest checks against measurements follow, for r²SCAN+rVV10. The polarisation by the tetragonal route, against spontaneous ones inferred from Y-doped HfO2 films: 12% off on 3 values (mark 20%). This met our marks. That polarisation, against √3 times the remanent one of (111) HfO2 films with Ce, Y or Zr: 2.1 times as large on 5 values (mark 20%); the changes are 46% off; 2 of 2 go the right way. This missed our marks. A remanent value counts only the part of a film that is polar and switches."], "members": [{"member": "HfO2", "r²SCAN+rVV10": 56.5, "r²SCAN": 54.4, "PBEsol": 57.1, "LDA": 60.0}, {"member": "Hf0.75Zr0.25O2", "note": "No value, for a reason that its own record gives."}, {"member": "Hf0.5Zr0.5O2", "note": "No value, for a reason that its own record gives."}, {"member": "Hf0.25Zr0.75O2", "note": "No value, for a reason that its own record gives."}, {"member": "ZrO2", "r²SCAN+rVV10": 57.8, "r²SCAN": 55.3, "PBEsol": 59.0, "LDA": 61.5}], "agreement": {"margin": 0.3, "all methods": {"on_each_member's_sign": {"agree": 2, "disagree": 0}, "on_each_pair's_order": {"agree": 1, "disagree": 0}}, "r²SCAN against r²SCAN+rVV10": {"on_each_member's_sign": {"agree": 2, "disagree": 0}, "on_each_pair's_order": {"agree": 1, "disagree": 0}, "mean_difference": -2.3, "mean_absolute_difference_as_percent_of_the_mean_size": 4.0, "mean_absolute_difference_in_changes_between_members_as_percent_of_their_mean_size": 30.8}, "PBEsol against r²SCAN+rVV10": {"on_each_member's_sign": {"agree": 2, "disagree": 0}, "on_each_pair's_order": {"agree": 1, "disagree": 0}, "mean_difference": 0.9, "mean_absolute_difference_as_percent_of_the_mean_size": 1.6, "mean_absolute_difference_in_changes_between_members_as_percent_of_their_mean_size": 46.2}, "LDA against r²SCAN+rVV10": {"on_each_member's_sign": {"agree": 2, "disagree": 0}, "on_each_pair's_order": {"agree": 1, "disagree": 0}, "mean_difference": 3.6, "mean_absolute_difference_as_percent_of_the_mean_size": 6.3, "mean_absolute_difference_in_changes_between_members_as_percent_of_their_mean_size": 15.4}}}, {"quantity": "the polarisation that reverses across the cation planes, in μC/cm²", "methods_and_checks": ["DFT, from structures that the learned potential PET-MAD proposed. Each semilocal functional has its own relaxations, and any other method is a single point on those of r²SCAN+rVV10. The nearest checks against measurements follow, for r²SCAN+rVV10. The polarisation by the tetragonal route, against spontaneous ones inferred from Y-doped HfO2 films: 12% off on 3 values (mark 20%). This met our marks. That polarisation, against √3 times the remanent one of (111) HfO2 films with Ce, Y or Zr: 2.1 times as large on 5 values (mark 20%); the changes are 46% off; 2 of 2 go the right way. This missed our marks. A remanent value counts only the part of a film that is polar and switches."], "members": [{"member": "HfO2", "r²SCAN+rVV10": 65.7, "r²SCAN": 67.1, "PBEsol": 65.1, "LDA": 64.3}, {"member": "Hf0.75Zr0.25O2", "r²SCAN+rVV10": 64.8, "r²SCAN": 66.4, "PBEsol": 64.3, "LDA": 63.6}, {"member": "Hf0.5Zr0.5O2", "r²SCAN+rVV10": 63.5, "r²SCAN": 65.1, "PBEsol": 62.9, "LDA": 62.0}, {"member": "Hf0.25Zr0.75O2", "r²SCAN+rVV10": 63.2, "r²SCAN": 64.9, "PBEsol": 62.5, "LDA": 61.8}, {"member": "ZrO2", "r²SCAN+rVV10": 62.3, "r²SCAN": 64.3, "PBEsol": 61.7, "LDA": 60.9}], "agreement": {"margin": 0.3, "all methods": {"on_each_member's_sign": {"agree": 5, "disagree": 0}, "on_each_pair's_order": {"agree": 9, "disagree": 0, "too_close_to_tell": 1}}, "r²SCAN against r²SCAN+rVV10": {"on_each_member's_sign": {"agree": 5, "disagree": 0}, "on_each_pair's_order": {"agree": 9, "disagree": 0, "too_close_to_tell": 1}, "mean_difference": 1.66, "mean_absolute_difference_as_percent_of_the_mean_size": 2.6, "mean_absolute_difference_in_changes_between_members_as_percent_of_their_mean_size": 15.5}, "PBEsol against r²SCAN+rVV10": {"on_each_member's_sign": {"agree": 5, "disagree": 0}, "on_each_pair's_order": {"agree": 9, "disagree": 0, "too_close_to_tell": 1}, "mean_difference": -0.6, "mean_absolute_difference_as_percent_of_the_mean_size": 0.9, "mean_absolute_difference_in_changes_between_members_as_percent_of_their_mean_size": 4.8}, "LDA against r²SCAN+rVV10": {"on_each_member's_sign": {"agree": 5, "disagree": 0}, "on_each_pair's_order": {"agree": 9, "disagree": 0, "too_close_to_tell": 1}, "mean_difference": -1.38, "mean_absolute_difference_as_percent_of_the_mean_size": 2.2, "mean_absolute_difference_in_changes_between_members_as_percent_of_their_mean_size": 7.1}}}]}